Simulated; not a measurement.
{"material": "amorphous SiO₂/largely crystalline HfO₂ with an oxide layer of 50% La and 50% Pr", "family": "dipole layers between amorphous silica and largely crystalline hafnia", "design": {"dopant": "Pr", "codopant": "La", "share": 50}, "added_cations_1e14_per_cm2": {"La": 3.63, "Pr": 3.63}, "method": "Learned potentials made this structure. NEP89 quenched the two films, and PET-MAD relaxed them, and then, with every mass set to 25 u, melted the middle of the stack at 5000 K, held it at 3200 K for 4.5 ps, cooled it to 1400 K in 9 ps and then to 100 K, and relaxed it. r²SCAN in our DFT code at 500 eV (PAW, Γ point, dipole correction) then relaxed it for up to 12 steps, towards 0.12 eV/Å. Atoms tagged 0 stayed where the potentials put them, and those tagged 2 moved as one body. The undoped stacks' and crystalline oxides' values were calculated beforehand in our DFT code, with the same PAW files. A threshold shift is the vacuum step of a blank, which is the same stack with a layer of HfO₂, less this stack's. The learned potential is poor for open 4f shells, so it melted La in place of Pr, and only the DFT relaxation tells the two apart. There Pr is trivalent, with its 4f electrons held in the core, so their levels are left out of the gap.", "check_against_measurements": "This method missed its check: for six elements, differences between mean shifts were 0.32 V off, where 0.25 was allowed and predicting no change gives 0.44. That supports a large change's direction, and not its size. The other quantities are unchecked. No measured shift was compared for Pr.", "limits": "There is no silicon channel, gate metal or fixed charge, and the layer was put at the interface by hand. The potentials have no explicit long-range electrostatics. PET-MAD's energies favour large dipoles more than r²SCAN's do, so it probably exaggerates differences between layers. The slab's free faces can set its gap. The melt's height is fixed by an assumed volume for each oxide, which the added thickness mostly repeats.", "note": "This is one small glass. Its step scatters from glass to glass by 0.6 to 1.2 V, depending on the layer, so only the mean of many is a prediction. A state's shares are as our DFT code divides it among the atoms, and another division would give other shares.", "caution": "Some of these results are doubtful; see the notes after them.", "zero_of_the_shifts": "The blank only adds HfO₂ to HfO₂, which should shift nothing, yet its vacuum step lies 0.26 ± 0.05 V from that of the stack with no layer, for an unknown cause. So the zero of these shifts is unsure by about that much, and those from the blank were mostly more negative than the measured ones.", "threshold_shift_of_all_cells_V": {"mean": -0.665, "standard_error": 0.074, "cells": 126, "mean_from_the_stack_with_no_layer": -0.4}, "r2SCAN": {"vacuum_step_hafnia_less_silica_eV": -0.723, "slab_gap_eV": 3.73, "highest_filled_state_shares": {"Si": 0.0, "O": 0.89, "Hf": 0.02, "La": 0.06, "Pr": 0.03}, "lowest_empty_state_shares": {"Si": 0.0, "O": 0.4, "Hf": 0.59, "La": 0.0, "Pr": 0.01}, "threshold_shift_V": -0.805, "largest_force_left_eV_per_angstrom": 0.117, "dopants": {"La": {"effective_coordination_number": 4.98, "oxygen_bond_angstrom": 2.382, "share_of_its_oxygens_on_Si": 0.28, "share_of_its_oxygens_on_Hf": 0.72}, "Pr": {"effective_coordination_number": 5.7, "oxygen_bond_angstrom": 2.427, "share_of_its_oxygens_on_Si": 0.21, "share_of_its_oxygens_on_Hf": 0.84}}, "Si_O_Si_bridges": 44, "oxygens_on_one_Si": 8, "O_O_bonds": 0}, "structure_from_the_learned_potentials": {"cell_angstrom": [10.5, 10.5, 30.0], "elements": "Si O O O O O O O O O Si O Si O O Si Si Si O O O O Si O O O O O Si O O Si O O O Si Si O O O O O O O O Si O Si O O Si Si Si O Si Si Si Si O O Si O O Si O O O Si O O Si O O O Hf Hf Hf O O Hf Hf O O O O Hf O O O Hf O O Hf O O O Hf O O Hf Hf Hf O Hf O O O O Hf O Hf O O O Hf Hf O O O O Hf O Hf O Hf O O O O Hf O O O O O O O Hf O O O O Hf Hf La O O O O Pr O La La O Pr O La O Pr O Pr O O O", "tags": "10111111100010110000100100100100111111000100100010111111100011001100011121121111111122221112121212122121122122222111212221212212122211211121122211111111111111111111", "positions_angstrom": [[6.816, 4.107, 11.479], [1.604, 3.578, 8.865], [9.116, 1.668, 9.72], [0.322, 3.141, 11.126], [10.08, 2.504, 17.044], [8.145, 9.803, 10.2], [7.024, 0.166, 12.566], [6.105, 4.597, 10.118], [5.634, 9.3, 10.747], [5.848, 6.997, 9.228], [1.526, 3.075, 7.332], [8.261, 9.441, 5.601], [9.438, 2.296, 11.153], [1.726, 1.472, 7.267], [9.757, 6.682, 12.1], [0.408, 7.784, 11.813], [8.939, 3.014, 6.247], [4.393, 4.19, 7.274], [9.164, 0.213, 7.724], [5.529, 4.785, 6.216], [4.474, 1.111, 10.569], [5.599, 0.946, 6.43], [9.341, 0.075, 6.107], [10.485, 9.148, 12.575], [7.541, 5.536, 7.786], [2.897, 3.779, 6.669], [4.026, 1.645, 13.164], [0.413, 10.182, 5.845], [8.28, 0.438, 9.045], [1.909, 7.358, 12.296], [4.138, 5.215, 8.507], [7.196, 8.347, 6.233], [1.718, 5.261, 10.883], [7.5, 8.096, 12.104], [0.969, 0.17, 10.654], [0.496, 0.16, 12.256], [1.518, 9.402, 9.737], [5.639, 3.17, 12.114], [1.435, 9.415, 8.085], [3.192, 10.084, 6.196], [8.231, 4.339, 5.544], [9.714, 1.194, 12.318], [5.116, 2.912, 7.97], [6.744, 0.899, 8.76], [8.296, 6.639, 10.03], [7.1, 5.345, 6.226], [7.702, 2.66, 7.271], [7.386, 6.855, 8.729], [3.046, 9.284, 10.28], [7.171, 6.848, 5.546], [1.67, 3.713, 10.454], [5.007, 5.748, 9.738], [4.32, 2.225, 11.709], [8.156, 3.215, 11.518], [4.442, 10.071, 10.028], [8.196, 6.728, 11.655], [7.079, 9.532, 11.454], [1.708, 10.411, 6.828], [7.702, 8.119, 7.763], [9.097, 1.572, 5.456], [9.571, 3.719, 16.02], [0.17, 3.761, 14.853], [4.488, 10.1, 8.426], [6.295, 1.896, 7.568], [0.629, 8.129, 10.224], [1.548, 0.567, 13.397], [5.653, 8.899, 6.251], [4.717, 10.113, 6.816], [10.487, 3.394, 6.758], [3.0, 3.098, 11.222], [2.774, 6.053, 11.822], [4.105, 6.282, 10.942], [4.613, 5.869, 24.544], [4.07, 4.502, 19.382], [9.803, 7.04, 16.155], [6.052, 9.372, 23.018], [1.875, 0.458, 20.017], [2.622, 0.82, 18.163], [4.046, 8.892, 13.776], [7.556, 0.306, 18.132], [7.298, 7.858, 20.283], [9.298, 4.152, 19.841], [1.274, 3.913, 18.824], [7.94, 0.485, 16.26], [2.171, 5.871, 24.493], [0.802, 2.371, 23.012], [9.864, 9.371, 24.544], [4.937, 0.622, 22.726], [6.26, 6.096, 20.634], [10.108, 2.47, 19.071], [4.558, 6.813, 16.671], [10.186, 7.621, 22.73], [3.47, 0.096, 14.437], [4.938, 7.62, 22.731], [6.125, 9.417, 20.942], [10.187, 4.122, 22.728], [2.355, 7.902, 20.476], [2.171, 2.371, 24.486], [6.315, 4.7, 17.75], [8.718, 4.12, 24.121], [6.055, 2.371, 23.023], [0.014, 5.568, 19.1], [9.864, 5.87, 24.544], [10.221, 8.763, 18.892], [8.35, 9.473, 19.375], [4.937, 4.12, 22.73], [2.213, 0.619, 22.53], [1.783, 9.023, 18.792], [0.803, 5.872, 23.018], [2.172, 9.375, 24.491], [3.465, 4.118, 24.118], [7.422, 2.374, 24.5], [7.465, 4.116, 22.537], [8.136, 1.957, 18.97], [2.56, 3.801, 20.388], [5.12, 6.15, 18.492], [7.465, 0.626, 22.537], [0.047, 0.47, 18.848], [7.464, 7.621, 22.536], [4.612, 9.37, 24.542], [3.465, 0.619, 24.116], [3.479, 9.71, 20.524], [6.052, 5.87, 23.02], [2.514, 9.444, 15.902], [3.466, 7.619, 24.12], [7.422, 9.374, 24.491], [3.645, 7.26, 19.243], [2.215, 4.122, 22.532], [2.45, 1.736, 15.639], [8.717, 7.62, 24.12], [9.866, 2.369, 24.541], [10.186, 0.62, 22.726], [0.547, 7.036, 17.927], [3.413, 1.95, 20.365], [4.613, 2.368, 24.545], [0.888, 2.245, 20.757], [6.274, 7.831, 18.583], [5.024, 0.596, 20.514], [7.422, 5.872, 24.493], [4.99, 0.651, 15.681], [1.346, 5.951, 20.667], [2.215, 7.62, 22.536], [0.802, 9.371, 23.016], [8.718, 0.62, 24.121], [2.918, 7.247, 14.821], [8.052, 3.467, 15.434], [6.014, 2.233, 20.962], [9.769, 8.973, 16.953], [8.023, 6.773, 15.399], [6.93, 1.348, 14.477], [4.231, 3.901, 15.485], [7.034, 3.945, 19.965], [6.4, 5.308, 15.478], [9.196, 7.08, 19.761], [0.72, 0.41, 16.401], [5.591, 0.503, 18.555], [2.264, 3.363, 14.077], [0.759, 9.257, 20.908], [4.09, 2.475, 17.146], [9.658, 5.065, 17.024], [3.96, 9.194, 17.722], [3.214, 5.392, 13.208], [7.283, 5.481, 12.267], [0.687, 7.007, 14.876]]}, "structure_after_r2SCAN": {"cell_angstrom": [10.5, 10.5, 30.0], "elements": "Si O O O O O O O O O Si O Si O O Si Si Si O O O O Si O O O O O Si O O Si O O O Si Si O O O O O O O O Si O Si O O Si Si Si O Si Si Si Si O O Si O O Si O O O Si O O Si O O O Hf Hf Hf O O Hf Hf O O O O Hf O O O Hf O O Hf O O O Hf O O Hf Hf Hf O Hf O O O O Hf O Hf O O O Hf Hf O O O O Hf O Hf O Hf O O O O Hf O O O O O O O Hf O O O O Hf Hf La O O O O Pr O La La O Pr O La O Pr O Pr O O O", "tags": "10111111100010110000100100100100111111000100100010111111100011001100011121121111111122221112121212122121122122222111212221212212122211211121122211111111111111111111", "positions_angstrom": [[6.747, 4.099, 11.496], [1.604, 3.578, 8.865], [9.092, 1.71, 9.667], [0.255, 3.168, 11.124], [9.5, 2.321, 16.97], [8.146, 9.816, 10.208], [6.966, 0.183, 12.555], [6.058, 4.57, 10.118], [5.624, 9.292, 10.728], [5.848, 6.997, 9.228], [1.526, 3.075, 7.332], [8.261, 9.441, 5.601], [9.369, 2.314, 11.118], [1.726, 1.472, 7.267], [9.721, 6.662, 12.074], [0.363, 7.758, 11.757], [8.939, 3.014, 6.247], [4.393, 4.19, 7.274], [9.164, 0.213, 7.724], [5.529, 4.785, 6.216], [4.448, 1.104, 10.604], [5.599, 0.946, 6.43], [9.341, 0.075, 6.107], [10.481, 9.145, 12.506], [7.541, 5.536, 7.786], [2.897, 3.779, 6.669], [4.034, 1.551, 13.247], [0.413, 10.182, 5.845], [8.28, 0.438, 9.045], [1.845, 7.304, 12.264], [4.138, 5.215, 8.507], [7.196, 8.347, 6.233], [1.731, 5.233, 10.832], [7.489, 8.108, 12.088], [0.888, 0.159, 10.535], [0.426, 0.165, 12.124], [1.503, 9.375, 9.714], [5.556, 3.173, 12.152], [1.435, 9.415, 8.085], [3.192, 10.084, 6.196], [8.231, 4.339, 5.544], [9.637, 1.164, 12.225], [5.116, 2.912, 7.97], [6.744, 0.899, 8.76], [8.29, 6.636, 10.025], [7.1, 5.345, 6.226], [7.702, 2.66, 7.271], [7.386, 6.855, 8.729], [3.022, 9.289, 10.283], [7.171, 6.848, 5.546], [1.635, 3.678, 10.461], [4.995, 5.752, 9.748], [4.25, 2.175, 11.786], [8.081, 3.211, 11.479], [4.424, 10.071, 10.034], [8.154, 6.721, 11.651], [7.059, 9.549, 11.454], [1.708, 10.411, 6.828], [7.702, 8.119, 7.763], [9.097, 1.572, 5.456], [9.082, 3.563, 15.941], [-0.268, 3.668, 14.831], [4.488, 10.1, 8.426], [6.295, 1.896, 7.568], [0.615, 8.091, 10.176], [1.519, 0.663, 13.172], [5.653, 8.899, 6.251], [4.717, 10.113, 6.816], [10.487, 3.394, 6.758], [2.902, 3.01, 11.292], [2.748, 6.004, 11.827], [4.106, 6.252, 10.985], [3.844, 5.666, 24.508], [3.305, 4.219, 19.264], [9.28, 6.895, 16.108], [5.283, 9.169, 22.981], [1.129, 0.276, 20.029], [1.908, 0.702, 18.185], [3.698, 8.86, 13.837], [6.787, 0.147, 18.013], [6.536, 7.686, 20.229], [8.556, 3.956, 19.796], [0.52, 3.726, 18.806], [7.416, 0.327, 16.228], [1.402, 5.668, 24.457], [0.032, 2.168, 22.976], [9.094, 9.167, 24.508], [4.168, 0.418, 22.69], [5.485, 5.91, 20.56], [9.372, 2.288, 18.993], [3.898, 6.648, 16.662], [9.417, 7.418, 22.693], [3.101, 0.049, 14.492], [4.169, 7.417, 22.694], [5.378, 9.227, 20.912], [9.418, 3.918, 22.692], [1.571, 7.699, 20.428], [1.402, 2.168, 24.449], [5.62, 4.52, 17.758], [7.948, 3.916, 24.085], [5.285, 2.167, 22.986], [-0.735, 5.381, 19.069], [9.094, 5.667, 24.508], [9.469, 8.601, 18.847], [7.566, 9.286, 19.229], [4.168, 3.916, 22.694], [1.444, 0.415, 22.494], [1.057, 8.902, 18.742], [0.033, 5.668, 22.982], [1.402, 9.171, 24.454], [2.696, 3.915, 24.082], [6.653, 2.17, 24.464], [6.696, 3.913, 22.501], [7.402, 1.783, 18.854], [1.79, 3.599, 20.354], [4.358, 5.928, 18.486], [6.696, 0.423, 22.501], [-0.682, 0.294, 18.85], [6.695, 7.417, 22.5], [3.843, 9.167, 24.505], [2.696, 0.416, 24.079], [2.737, 9.489, 20.49], [5.282, 5.666, 22.984], [2.056, 9.351, 15.869], [2.697, 7.416, 24.083], [6.653, 9.171, 24.454], [2.833, 7.013, 19.186], [1.446, 3.919, 22.495], [1.941, 1.612, 15.622], [7.947, 7.417, 24.084], [9.096, 2.166, 24.505], [9.417, 0.417, 22.69], [-0.14, 6.882, 17.978], [2.656, 1.752, 20.406], [3.843, 2.165, 24.508], [0.127, 2.068, 20.728], [5.44, 7.684, 18.58], [4.267, 0.411, 20.503], [6.653, 5.668, 24.456], [4.545, 0.611, 15.814], [0.596, 5.737, 20.653], [1.445, 7.417, 22.499], [0.033, 9.168, 22.98], [7.948, 0.417, 24.084], [2.459, 7.197, 14.785], [7.565, 3.325, 15.322], [5.264, 2.037, 20.931], [9.208, 8.815, 16.878], [7.482, 6.621, 15.405], [6.426, 1.296, 14.466], [3.753, 3.745, 15.48], [6.317, 3.745, 19.954], [5.836, 5.148, 15.49], [8.427, 6.906, 19.714], [0.24, 0.224, 16.544], [4.817, 0.341, 18.547], [1.876, 3.271, 14.075], [-0.005, 9.056, 20.865], [3.491, 2.31, 17.217], [9.094, 4.89, 16.97], [3.301, 8.986, 17.814], [3.062, 5.315, 13.231], [7.227, 5.484, 12.24], [0.209, 6.944, 14.869]]}, "notes_on_the_results": {"known_limit": "Where our DFT code holds a lanthanide's 4f shell in the core, it uses pslibrary's PAW files with an added f projector. That projector was set by agreement with VASP, so a repeat in VASP isn't wholly independent. "}, "run_times": ["melt and quench of 2 cells with the learned potential PET-MAD, 64 runs (164 atoms): 2,612 to 6,873 s each on 4 vCPUs (AMD EPYC, Intel Xeon).", "r²SCAN relaxation in our DFT code, 126 runs (164 atoms): 172 to 1,145 s each on 16 vCPUs (AMD EPYC, Intel Xeon).", "HSE06 single point in our DFT code, 4 runs (164 atoms): 485 to 807 s each on 16 vCPUs (AMD EPYC, Intel Xeon)."]}